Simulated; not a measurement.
{"material": "amorphous SiO₂/largely crystalline HfO₂ with an oxide layer of 75% Al and 25% Hg", "family": "dipole layers between amorphous silica and largely crystalline hafnia", "design": {"dopant": "Al", "codopant": "Hg", "share": 25}, "added_cations_1e14_per_cm2": {"Al": 5.44, "Hg": 1.81}, "method": "Learned potentials made this structure. NEP89 quenched the two films, and PET-MAD relaxed them, and then, with every mass set to 25 u, melted the middle of the stack at 5000 K, held it at 3200 K for 4.5 ps, cooled it to 1400 K in 9 ps and then to 100 K, and relaxed it. r²SCAN at 500 eV (PAW, Γ point, dipole correction) then relaxed it for up to 12 steps, towards 0.12 eV/Å. Atoms tagged 0 stayed where the potentials put them, and those tagged 2 moved as one body. The undoped stacks' and crystalline oxides' values were calculated beforehand in the DFT code, with the same PAW files. A threshold shift is the vacuum step of a blank, which is the same stack with a layer of HfO₂, less this stack's.", "check_against_measurements": "This method missed its check: for six elements, differences between mean shifts were 0.32 V off, where 0.25 was allowed and predicting no change gives 0.44. That supports a large change's direction, and not its size. The other quantities are unchecked. Measured with Al alone, in other stacks: +40 mV for each 10¹⁴/cm² (Suarez-Segovia et al., IEEE Electron Device Letters), and +0.12 V for 0.56 nm of its oxide (Zheng et al., IEEE Transactions on Electron Devices, 2022). No measured shift was compared for Hg.", "limits": "There is no silicon channel, gate metal or fixed charge, and the layer was put at the interface by hand. The potentials have no explicit long-range electrostatics. PET-MAD's energies favour large dipoles more than r²SCAN's do, so it probably exaggerates differences between layers. The slab's free faces can set its gap. The melt's height is fixed by an assumed volume for each oxide, which the added thickness mostly repeats.", "note": "This is one small glass. Its step scatters from glass to glass by 0.6 to 1.2 V, depending on the layer, so only the mean of many is a prediction. A state's shares are as the DFT code divides it among the atoms, and another division would give other shares.", "zero_of_the_shifts": "The blank only adds HfO₂ to HfO₂, which should shift nothing, yet its vacuum step lies 0.26 ± 0.05 V from that of the stack with no layer, for an unknown cause. So the zero of these shifts is unsure by about that much, and those from the blank were mostly more negative than the measured ones.", "threshold_shift_of_all_cells_V": {"mean": -0.363, "standard_error": 0.088, "cells": 101, "mean_from_the_stack_with_no_layer": -0.082}, "r2SCAN": {"vacuum_step_hafnia_less_silica_eV": -0.009, "slab_gap_eV": 1.385, "highest_filled_state_shares": {"Si": 0.0, "O": 0.95, "Hf": 0.05, "Al": 0.0, "Hg": 0.0}, "lowest_empty_state_shares": {"Si": 0.03, "O": 0.44, "Hf": 0.01, "Al": 0.01, "Hg": 0.51}, "threshold_shift_V": -1.518, "largest_force_left_eV_per_angstrom": 0.447, "dopants": {"Al": {"effective_coordination_number": 4.25, "oxygen_bond_angstrom": 1.799, "share_of_its_oxygens_on_Si": 0.29, "share_of_its_oxygens_on_Hf": 0.67}, "Hg": {"effective_coordination_number": 2.07, "oxygen_bond_angstrom": 2.043, "share_of_its_oxygens_on_Si": 1.0, "share_of_its_oxygens_on_Hf": 0.25}}, "Si_O_Si_bridges": 41, "oxygens_on_one_Si": 14, "O_O_bonds": 0}, "structure_from_the_learned_potentials": {"cell_angstrom": [10.5, 10.5, 29.0], "elements": "Si Si O O Si O Si O Si Si O O O O O O Si O O Si O O Si O O O O O Si O O O O Si O O Si Si O O Si O Si Si O O Si Si O O O O O O Si O O O O O O O Si O O Si O Si Si O O Si O O O Hf Hf O Hf Hf O Hf Hf O O O O O O Hf O O O O O O O O O Hf Hf O O O Hf Hf O O O Hf O O O O Hf O Hf O O Hf Hf O Hf Hf Hf Hf O O O O O Hf O Hf O O O O O Hf O O O Hf O O Al O O Al Al O O O Al O O Al Al O Hg Hg O", "tags": "1010111100011110001000011011000000011001111000111010100111000110000100011122122211121221221112212221211211121222212111221211212111222211212111221111111111111111111", "positions_angstrom": [[9.725, 1.745, 14.161], [3.743, 7.962, 6.458], [0.822, 7.141, 13.278], [6.683, 7.696, 8.352], [9.772, 7.058, 12.744], [1.258, 7.902, 9.741], [6.14, 0.609, 12.441], [2.723, 5.632, 9.567], [7.82, 4.75, 7.511], [2.595, 2.684, 7.787], [5.491, 1.182, 6.624], [5.048, 0.875, 13.629], [6.6, 5.179, 12.927], [6.311, 2.192, 11.884], [5.701, 10.274, 11.065], [7.615, 5.301, 9.029], [2.109, 6.927, 8.767], [10.08, 1.79, 8.623], [6.272, 6.772, 10.807], [6.416, 6.373, 9.237], [4.412, 10.348, 8.586], [3.906, 3.559, 8.106], [4.159, 0.345, 7.05], [9.475, 1.253, 12.607], [4.238, 6.437, 12.553], [9.396, 4.462, 7.347], [4.117, 3.202, 12.934], [4.137, 1.698, 10.61], [6.806, 7.455, 6.741], [1.114, 6.364, 7.635], [6.284, 1.548, 9.12], [2.072, 2.208, 9.223], [2.573, 7.153, 5.605], [4.028, 4.717, 9.227], [5.128, 5.672, 8.574], [0.858, 1.115, 10.978], [10.157, 8.243, 9.933], [6.64, 1.864, 7.555], [7.368, 5.939, 6.485], [0.84, 1.87, 14.483], [1.958, 1.41, 15.601], [8.991, 3.19, 14.223], [10.399, 0.158, 11.833], [9.496, 8.738, 6.813], [3.752, 9.564, 6.158], [1.523, 3.654, 7.114], [4.689, 2.34, 14.264], [0.6, 2.173, 9.814], [4.686, 4.203, 10.623], [0.493, 5.216, 5.418], [9.2, 5.596, 13.231], [6.892, 3.44, 7.278], [10.017, 6.647, 17.786], [9.544, 8.254, 8.374], [1.056, 6.641, 6.043], [9.675, 7.141, 11.069], [9.81, 9.658, 10.663], [1.909, 10.24, 15.767], [3.296, 7.754, 8.022], [2.926, 1.389, 6.896], [8.011, 1.134, 7.158], [0.651, 9.853, 12.979], [4.84, 2.854, 11.514], [10.473, 7.84, 5.86], [5.292, 7.533, 6.125], [9.605, 1.288, 7.129], [10.063, 10.273, 6.748], [5.113, 0.649, 9.831], [0.107, 3.94, 6.41], [7.954, 8.522, 6.271], [10.096, 2.412, 6.021], [5.861, 6.452, 12.341], [5.611, 2.242, 19.962], [8.191, 9.18, 19.656], [1.725, 3.992, 21.765], [8.444, 0.491, 23.147], [6.792, 2.135, 18.275], [4.443, 7.497, 21.572], [3.198, 0.494, 23.157], [5.858, 2.243, 22.047], [10.153, 8.66, 16.227], [1.231, 9.311, 17.822], [7.537, 4.474, 14.527], [9.695, 3.996, 21.561], [0.33, 2.123, 19.856], [9.694, 0.494, 21.565], [4.494, 2.247, 23.523], [5.547, 9.52, 19.928], [4.443, 0.497, 21.569], [0.611, 5.744, 22.047], [0.584, 4.126, 18.244], [3.004, 5.305, 18.391], [9.032, 0.768, 15.18], [9.692, 7.495, 21.562], [1.724, 7.496, 21.767], [5.4, 0.647, 17.874], [9.742, 2.246, 23.521], [7.302, 9.244, 23.571], [7.301, 5.739, 23.576], [6.504, 9.253, 18.212], [5.858, 9.244, 22.049], [3.064, 2.449, 19.369], [4.853, 8.419, 17.512], [2.051, 2.244, 23.582], [9.215, 7.339, 19.531], [9.333, 0.336, 19.466], [5.522, 3.675, 17.893], [2.052, 9.244, 23.582], [8.289, 5.546, 19.702], [3.196, 7.494, 23.159], [6.973, 0.493, 21.756], [4.444, 4.001, 21.571], [1.723, 0.494, 21.769], [7.686, 8.877, 15.85], [0.611, 2.243, 22.051], [8.066, 3.768, 17.804], [6.84, 5.429, 17.998], [5.673, 5.58, 19.735], [9.743, 9.24, 23.522], [8.447, 7.49, 23.148], [9.423, 3.893, 19.419], [7.3, 2.241, 23.57], [4.2, 0.598, 19.472], [3.848, 6.874, 17.031], [0.61, 9.243, 22.05], [1.633, 8.799, 14.263], [6.974, 3.994, 21.757], [2.652, 10.203, 18.755], [8.871, 8.117, 13.48], [1.927, 7.422, 17.713], [6.97, 7.492, 21.763], [3.196, 3.993, 23.158], [9.742, 5.741, 23.518], [8.446, 3.991, 23.146], [0.416, 5.932, 19.999], [0.266, 9.098, 19.706], [4.493, 5.744, 23.533], [8.291, 2.113, 19.675], [2.05, 5.744, 23.578], [4.303, 4.108, 19.395], [0.145, 3.644, 10.214], [7.624, 7.425, 17.983], [4.495, 9.246, 23.528], [5.856, 5.741, 22.054], [3.408, 2.049, 15.194], [3.254, 9.078, 13.29], [7.442, 8.844, 14.073], [6.043, 7.756, 13.471], [5.47, 5.876, 16.633], [4.222, 7.758, 13.756], [8.854, 7.348, 16.507], [10.265, 0.222, 17.706], [5.969, 3.149, 14.873], [7.856, 0.338, 17.731], [1.168, 5.866, 18.375], [1.655, 1.981, 17.029], [3.24, 7.319, 15.156], [1.491, 2.611, 18.581], [9.04, 10.131, 16.424], [7.273, 10.27, 13.131], [2.252, 5.201, 12.497], [10.057, 4.322, 11.937], [8.09, 5.85, 15.856]]}, "structure_after_r2SCAN": {"cell_angstrom": [10.5, 10.5, 29.0], "elements": "Si Si O O Si O Si O Si Si O O O O O O Si O O Si O O Si O O O O O Si O O O O Si O O Si Si O O Si O Si Si O O Si Si O O O O O O Si O O O O O O O Si O O Si O Si Si O O Si O O O Hf Hf O Hf Hf O Hf Hf O O O O O O Hf O O O O O O O O O Hf Hf O O O Hf Hf O O O Hf O O O O Hf O Hf O O Hf Hf O Hf Hf Hf Hf O O O O O Hf O Hf O O O O O Hf O O O Hf O O Al O O Al Al O O O Al O O Al Al O Hg Hg O", "tags": "1010111100011110001000011011000000011001111000111010100111000110000100011122122211121221221112212221211211121222212111221211212111222211212111221111111111111111111", "positions_angstrom": [[9.425, 1.733, 13.929], [3.743, 7.962, 6.458], [0.178, 6.782, 13.146], [6.683, 7.696, 8.352], [9.17, 6.791, 12.424], [1.205, 7.806, 9.811], [5.932, 0.598, 12.438], [2.706, 5.633, 9.577], [7.82, 4.75, 7.511], [2.595, 2.684, 7.787], [5.491, 1.182, 6.624], [4.68, 0.718, 13.484], [5.91, 5.121, 13.035], [6.14, 2.202, 11.97], [5.638, 10.268, 11.031], [7.615, 5.301, 9.029], [2.109, 6.927, 8.767], [10.08, 1.79, 8.623], [6.194, 6.706, 10.815], [6.416, 6.373, 9.237], [4.412, 10.348, 8.586], [3.906, 3.559, 8.106], [4.159, 0.345, 7.05], [9.203, 1.283, 12.33], [3.866, 6.574, 12.178], [9.396, 4.462, 7.347], [3.834, 3.094, 12.897], [4.087, 1.705, 10.55], [6.806, 7.455, 6.741], [1.114, 6.364, 7.635], [6.284, 1.548, 9.12], [2.072, 2.208, 9.223], [2.573, 7.153, 5.605], [4.028, 4.717, 9.227], [5.128, 5.672, 8.574], [0.773, 0.878, 10.911], [10.068, 8.174, 9.893], [6.64, 1.864, 7.555], [7.368, 5.939, 6.485], [0.557, 1.821, 14.128], [1.544, 1.297, 15.347], [8.655, 3.158, 14.022], [10.136, 0.077, 11.74], [9.496, 8.738, 6.813], [3.752, 9.564, 6.158], [1.523, 3.654, 7.114], [4.329, 2.169, 14.196], [0.625, 2.066, 9.842], [4.615, 4.205, 10.642], [0.493, 5.216, 5.418], [8.406, 5.384, 12.7], [6.892, 3.44, 7.278], [9.572, 6.754, 17.538], [9.544, 8.254, 8.374], [1.056, 6.641, 6.043], [9.452, 6.972, 10.802], [9.605, 9.554, 10.576], [1.533, 10.144, 15.483], [3.296, 7.754, 8.022], [2.926, 1.389, 6.896], [8.011, 1.134, 7.158], [0.016, 9.68, 12.987], [4.672, 2.851, 11.543], [10.473, 7.84, 5.86], [5.292, 7.533, 6.125], [9.605, 1.288, 7.129], [10.063, 10.273, 6.748], [5.092, 0.67, 9.812], [0.107, 3.94, 6.41], [7.954, 8.522, 6.271], [10.096, 2.412, 6.021], [5.5, 6.43, 12.257], [5.013, 2.073, 19.621], [7.613, 9.059, 19.338], [1.104, 3.824, 21.457], [7.824, 0.323, 22.839], [6.194, 2.0, 17.898], [3.823, 7.329, 21.264], [2.577, 0.326, 22.849], [5.238, 2.075, 21.738], [9.839, 8.515, 15.724], [0.656, 8.993, 17.706], [7.085, 4.322, 14.444], [9.075, 3.828, 21.253], [-0.284, 1.975, 19.506], [9.074, 0.326, 21.257], [3.873, 2.079, 23.215], [4.953, 9.348, 19.592], [3.823, 0.329, 21.261], [-0.009, 5.576, 21.739], [-0.011, 4.007, 17.912], [2.458, 5.084, 18.067], [8.796, 0.752, 14.972], [9.072, 7.327, 21.254], [1.104, 7.327, 21.459], [4.84, 0.465, 17.553], [9.122, 2.078, 23.213], [6.682, 9.076, 23.263], [6.681, 5.571, 23.268], [5.96, 9.123, 17.917], [5.238, 9.076, 21.741], [2.456, 2.267, 19.032], [4.396, 8.163, 17.152], [1.431, 2.076, 23.274], [8.614, 7.211, 19.269], [8.737, 0.228, 19.171], [4.932, 3.55, 17.604], [1.432, 9.076, 23.273], [7.72, 5.398, 19.365], [2.576, 7.326, 22.851], [6.353, 0.325, 21.447], [3.823, 3.833, 21.263], [1.103, 0.326, 21.461], [7.365, 8.761, 15.596], [-0.01, 2.075, 21.742], [7.487, 3.666, 17.419], [6.246, 5.292, 17.776], [5.053, 5.442, 19.416], [9.122, 9.072, 23.213], [7.827, 7.322, 22.84], [8.838, 3.744, 19.105], [6.68, 2.073, 23.262], [3.628, 0.424, 19.17], [3.399, 6.615, 16.688], [-0.01, 9.075, 21.742], [1.025, 8.651, 14.273], [6.354, 3.826, 21.448], [2.105, 9.97, 18.451], [8.288, 7.904, 13.057], [1.488, 7.193, 17.332], [6.35, 7.323, 21.455], [2.576, 3.825, 22.85], [9.122, 5.573, 23.21], [7.826, 3.823, 22.838], [-0.167, 5.764, 19.673], [-0.301, 8.911, 19.499], [3.873, 5.576, 23.225], [7.68, 1.989, 19.309], [1.43, 5.576, 23.27], [3.721, 3.893, 19.127], [0.358, 3.531, 10.417], [7.088, 7.266, 17.659], [3.875, 9.078, 23.219], [5.236, 5.573, 21.746], [3.044, 1.896, 15.111], [2.512, 8.894, 12.948], [7.044, 8.737, 13.866], [5.555, 7.793, 13.318], [5.062, 5.675, 16.197], [3.731, 7.846, 13.5], [8.418, 7.261, 16.23], [9.752, -0.071, 17.457], [5.641, 2.855, 14.874], [7.337, 0.225, 17.374], [0.66, 5.71, 18.083], [1.001, 1.865, 16.702], [2.777, 7.204, 14.838], [0.894, 2.483, 18.258], [8.615, 10.044, 16.125], [7.051, 10.296, 13.182], [1.789, 6.13, 12.033], [9.431, 4.028, 11.665], [7.808, 5.805, 15.462]]}, "run_times": ["melt and quench of 2 cells with the learned potential PET-MAD, 64 runs (163 atoms): 2,232 to 5,127 s each on 4 vCPUs (AMD EPYC, Intel Xeon).", "r²SCAN relaxation, 123 runs (163 atoms): 96 to 1,731 s each on 16 vCPUs (AMD EPYC, Intel Xeon).", "HSE06 single point, 3 runs (163 atoms): 412 to 767 s each on 16 vCPUs (AMD EPYC, Intel Xeon)."]}